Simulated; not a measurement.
{"material": "LaZn₄ on AlN(0001)", "family": "contacts to nitride semiconductors", "design": {"semiconductor": "AlN", "face": "(0001)", "contact": "LaZn4"}, "name": "LaZn₄ on AlN(0001)", "semiconductor": "AlN", "semiconductor_face": "(0001)", "contact": "LaZn4", "contact_structure": "relaxed from COD 2018489", "contact_space_group": "Cmcm", "spin": "none, so any magnetic order is left out", "terminating_element": null, "segregated_element": null, "method": "Periodic cells of alternating semiconductor and contact, each with two interfaces and its own orientation of the contact, which takes the strain. The learned potential PET-MAD chose each cell's endings and arrangement. Our DFT code then relaxed all but the semiconductor's middle in r²SCAN (PAW, 480 eV). A barrier joins r²SCAN's Fermi level to the bulk's HSE06 band edges through the electrostatic potential in that middle, with spin–orbit coupling in the valence edge. It is the named face's, and the interface energy is the mean of that face's and the opposite one's. The interface energy is against the bulk semiconductor and the strained contact, whose strain energy is the learned potential's, at the chemical potentials given, which are in the middle of any range that is left free, and against the pure element for any added atoms. That with no reservoir has each cell at the potentials that favour it least, of those that the two crystals allow. A relaxation has settled once its forces are under 0.12 eV/Å and the next step promises under 0.03 eV, or once they are under 0.35 eV/Å and two steps have gained under 0.03 eV.", "check_against_measurements": {"summary": "This method failed its comparison with measurements on such contacts. Against published electron barriers of 13 contacts on GaN and AlN, it was 1.16 eV off (root mean square), though studies of n-type and p-type layers differ by more than that among themselves. Within one study, the difference between two contacts was 1.00 eV off, which is worse than the 0.42 eV of predicting none. AlGaN₂, BN, most compounds and interface energies are unchecked. That comparison came before the search was made to favour stoichiometric faces, and a rerun of most of its cases was still worse than predicting none. The calculated gaps of GaN and AlN are 3.15 and 5.61 eV, against a measured 3.43 (Liu et al., MRS Proceedings) and 6.02 (Physical Review B 82, 075208, 2010). So these values are this method's, and aren't known to be a real contact's.", "properties": {}}, "notes": ["with one cell, the barrier is that of the arrangement found, and another search could give a different one", "on this polar face the barrier is rough, as the potential's slope in the semiconductor's middle is followed in a straight line to the face", "every interface is clean and at 0 K; the search lets the outer 3 to 4 Å of each crystal mix, which for a reactive metal can take up most or all of the contact, as that may be only 11 Å thick", "the search is short and can miss the lowest arrangement, and the barriers have no image lowering or band bending", "the k-mesh is shifted to leave out the zone's centre, so states at a band's very edge aren't sampled; a negative barrier means that the Fermi level lies in the band, and its size is rough", "VASP supplied the band edges' small steps from the k-mesh to the true extrema, and the spin–orbit shift", "in choosing the cells, any more or less N than a stoichiometric face has was priced at whichever end of the semiconductor's range of chemical potentials favours it least", "the search could add or remove outer atoms, so the element that meets the contact needn't be the one that usually ends this face"], "electron_barrier_eV": 2.22, "hole_barrier_eV": 3.39, "hse06_band_gap_eV": 5.61, "interface_energy_J_per_m2": 1.57, "interface_energy_with_no_reservoir_J_per_m2": 1.58, "values_are": "means over the cells", "cells_without_a_result": 0, "barrier_standard_error_eV": 0.27, "barrier_standard_error_is": "from the 0.27 eV by which such a contact's cells usually scatter", "chemical_potentials_against_the_elements_eV": {"Al": -1.63, "N": -1.63, "La": -0.94, "Zn": -0.23}, "cells": [{"contact_face": "(001)", "contact_strains_percent": [5.3, -1.1], "area_angstrom2": 33.4, "formula": "Al36La5N36Zn20", "electron_barrier_eV": 2.22, "hole_barrier_eV": 3.39, "interface_energy_J_per_m2": 1.57, "rough_electron_barrier_at_the_opposite_face_eV": 2.95, "k_mesh": [6, 6, 1], "largest_force_eV_per_angstrom": 0.06, "relaxation_settled": true, "thickest_mixed_layer_angstrom": 0.0, "contact_atoms": 25, "contact_atoms_over_3.6_angstrom_from_the_semiconductors": 17, "structure_from_the_learned_potential": {"lattice_angstrom": [[6.212, 0.0, 0.0], [-3.106, 5.38, 0.0], [-0.07, 1.472, 37.058]], "species": ["Zn", "Zn", "La", "Zn", "Zn", "Zn", "La", "Zn", "N", "N", "N", "N", "Al", "Al", "Al", "Al", "N", "N", "N", "N", "Al", "Al", "Al", "Al", "N", "N", "N", "N", "Al", "Al", "Al", "Al", "N", "N", "N", "N", "Al", "Al", "Al", "Al", "N", "N", "N", "N", "Al", "Al", "Al", "Al", "N", "N", "N", "N", "Al", "Al", "Al", "Al", "N", "N", "N", "N", "Al", "Al", "Al", "Al", "N", "N", "N", "N", "Al", "Al", "Al", "Al", "N", "N", "N", "N", "Al", "Al", "Al", "Al", "Zn", "Zn", "Zn", "La", "Zn", "Zn", "Zn", "Zn", "La", "Zn", "Zn", "Zn", "Zn", "La", "Zn", "Zn", "Zn"], "cartesian_positions_angstrom": [[3.172, 4.92, -15.203], [3.176, 2.385, -15.165], [0.07, 4.081, -15.02], [1.4, 1.162, -13.804], [4.943, 1.16, -13.781], [3.146, 0.026, -12.21], [3.177, 3.74, -12.181], [0.118, 2.752, -12.109], [1.53, 2.711, -10.355], [-1.538, 2.714, -10.34], [3.11, 5.304, -10.264], [3.108, 0.018, -10.226], [3.103, 1.795, -9.687], [-0.008, 1.73, -9.688], [1.531, 4.491, -9.63], [-1.523, 4.493, -9.616], [3.104, 1.806, -7.795], [-0.0, 1.783, -7.789], [1.544, 4.478, -7.755], [-1.541, 4.48, -7.747], [1.546, 2.685, -7.171], [-1.548, 2.684, -7.171], [3.106, 5.373, -7.171], [3.108, 0.01, -7.16], [-0.001, -0.002, -5.277], [-1.552, 2.685, -5.278], [3.107, 0.005, -5.273], [1.551, 2.686, -5.278], [1.552, 4.482, -4.678], [3.105, 1.795, -4.674], [-1.553, 4.482, -4.68], [-0.001, 1.789, -4.676], [1.553, 4.483, -2.781], [3.106, 1.793, -2.781], [-1.553, 4.483, -2.781], [0.0, 1.793, -2.781], [0.0, 0.0, -2.193], [-1.553, 2.69, -2.193], [3.106, 0.0, -2.193], [1.553, 2.69, -2.193], [0.0, 0.0, -0.294], [-1.553, 2.69, -0.294], [3.106, 0.0, -0.294], [1.553, 2.69, -0.294], [1.553, 4.483, 0.294], [3.106, 1.793, 0.294], [-1.553, 4.483, 0.294], [0.0, 1.793, 0.294], [1.553, 4.483, 2.193], [3.106, 1.793, 2.193], [-1.553, 4.483, 2.193], [0.0, 1.793, 2.193], [0.0, 0.0, 2.781], [-1.553, 2.69, 2.781], [3.106, 0.0, 2.781], [1.553, 2.69, 2.781], [0.0, -0.0, 4.691], [-1.55, 2.691, 4.694], [3.106, -0.001, 4.691], [1.55, 2.691, 4.694], [1.554, 4.486, 5.262], [3.106, 1.794, 5.252], [-1.554, 4.486, 5.262], [-0.0, 1.79, 5.263], [3.106, 1.796, 7.159], [-1.554, 4.489, 7.184], [1.555, 4.489, 7.184], [0.001, 1.785, 7.188], [4.653, 2.69, 7.722], [1.559, 2.69, 7.721], [3.106, 0.013, 7.734], [3.106, 5.373, 7.756], [4.649, 2.688, 9.636], [1.558, 2.688, 9.635], [3.105, 0.031, 9.652], [3.105, 5.359, 9.722], [-0.002, 1.785, 10.206], [-1.524, 4.479, 10.261], [1.523, 4.479, 10.261], [3.104, 1.807, 10.284], [1.268, 2.782, 12.297], [-1.252, 2.784, 12.3], [0.009, 4.859, 12.606], [3.112, 5.323, 13.189], [3.111, 1.718, 13.42], [1.279, 2.787, 14.844], [-1.276, 2.777, 14.849], [0.009, 1.068, 16.189], [3.114, 0.164, 16.131], [3.107, 3.931, 16.125], [-1.356, 2.711, 17.604], [1.363, 2.712, 17.607], [3.109, 1.516, 19.051], [3.113, 5.223, 19.026], [0.006, 4.345, 19.039], [-1.33, 2.701, 20.462], [1.334, 2.7, 20.463]]}, "structure_relaxed_in_r2scan": {"lattice_angstrom": [[6.212, 0.0, 0.0], [-3.106, 5.38, 0.0], [-0.144, 1.503, 37.358]], "species": ["Zn", "Zn", "La", "Zn", "Zn", "Zn", "La", "Zn", "N", "N", "N", "N", "Al", "Al", "Al", "Al", "N", "N", "N", "N", "Al", "Al", "Al", "Al", "N", "N", "N", "N", "Al", "Al", "Al", "Al", "N", "N", "N", "N", "Al", "Al", "Al", "Al", "N", "N", "N", "N", "Al", "Al", "Al", "Al", "N", "N", "N", "N", "Al", "Al", "Al", "Al", "N", "N", "N", "N", "Al", "Al", "Al", "Al", "N", "N", "N", "N", "Al", "Al", "Al", "Al", "N", "N", "N", "N", "Al", "Al", "Al", "Al", "Zn", "Zn", "Zn", "La", "Zn", "Zn", "Zn", "Zn", "La", "Zn", "Zn", "Zn", "Zn", "La", "Zn", "Zn", "Zn"], "cartesian_positions_angstrom": [[3.204, 4.984, -15.23], [3.206, 2.456, -15.183], [0.105, 4.078, -15.079], [1.474, 1.166, -13.811], [4.937, 1.172, -13.794], [3.177, -0.019, -12.229], [3.207, 3.767, -12.189], [0.159, 2.733, -12.143], [1.528, 2.714, -10.338], [-1.54, 2.721, -10.31], [3.113, 5.305, -10.225], [3.109, 0.023, -10.212], [3.101, 1.797, -9.693], [-0.01, 1.736, -9.696], [1.526, 4.493, -9.631], [-1.515, 4.498, -9.609], [3.101, 1.809, -7.777], [-0.002, 1.786, -7.778], [1.542, 4.478, -7.737], [-1.542, 4.482, -7.725], [1.544, 2.686, -7.173], [-1.549, 2.685, -7.175], [3.104, 5.375, -7.178], [3.108, 0.014, -7.164], [-0.001, -0.001, -5.271], [-1.553, 2.686, -5.27], [3.106, 0.006, -5.265], [1.55, 2.687, -5.269], [1.552, 4.483, -4.686], [3.105, 1.796, -4.68], [-1.553, 4.483, -4.687], [-0.002, 1.79, -4.682], [1.553, 4.483, -2.781], [3.106, 1.793, -2.781], [-1.553, 4.483, -2.781], [0.0, 1.793, -2.781], [0.0, 0.0, -2.193], [-1.553, 2.69, -2.193], [3.106, 0.0, -2.193], [1.553, 2.69, -2.193], [0.0, 0.0, -0.294], [-1.553, 2.69, -0.294], [3.106, 0.0, -0.294], [1.553, 2.69, -0.294], [1.553, 4.483, 0.294], [3.106, 1.793, 0.294], [-1.553, 4.483, 0.294], [0.0, 1.793, 0.294], [1.553, 4.483, 2.193], [3.106, 1.793, 2.193], [-1.553, 4.483, 2.193], [0.0, 1.793, 2.193], [0.0, 0.0, 2.781], [-1.553, 2.69, 2.781], [3.106, 0.0, 2.781], [1.553, 2.69, 2.781], [0.001, -0.001, 4.683], [-1.549, 2.69, 4.685], [3.108, -0.002, 4.683], [1.552, 2.69, 4.685], [1.556, 4.484, 5.272], [3.108, 1.792, 5.262], [-1.552, 4.485, 5.271], [0.002, 1.788, 5.273], [3.108, 1.793, 7.156], [-1.552, 4.486, 7.178], [1.558, 4.486, 7.179], [0.002, 1.782, 7.183], [4.655, 2.688, 7.744], [1.562, 2.687, 7.745], [3.109, 0.009, 7.759], [3.109, 5.37, 7.785], [4.653, 2.689, 9.639], [1.563, 2.685, 9.642], [3.111, 0.024, 9.66], [3.11, 5.36, 9.732], [0.001, 1.794, 10.244], [-1.516, 4.477, 10.299], [1.524, 4.475, 10.301], [3.11, 1.804, 10.319], [1.264, 2.779, 12.355], [-1.258, 2.761, 12.356], [-0.008, 4.836, 12.699], [3.108, 5.301, 13.382], [3.102, 1.708, 13.428], [1.296, 2.743, 14.935], [-1.306, 2.748, 14.931], [-0.009, 1.114, 16.375], [3.097, 0.194, 16.245], [3.088, 3.971, 16.288], [-1.39, 2.732, 17.756], [1.363, 2.746, 17.731], [3.088, 1.525, 19.249], [3.092, 5.253, 19.276], [-0.012, 4.307, 19.217], [-1.39, 2.751, 20.728], [1.328, 2.741, 20.742]]}}], "run_times": ["structure search with the learned potential PET-MAD (97 atoms): 700 s on 16 vCPUs (AMD EPYC).", "r²SCAN relaxation in our DFT code (97 atoms): 169 s on 16 vCPUs (AMD EPYC).", "r²SCAN single point in our DFT code (97 atoms): 297 s on 16 vCPUs (AMD EPYC)."]}